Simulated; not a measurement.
{"formula": "Na2GeSiS4", "space_group": "Pmn2_1", "property": "band gap", "method": {"name": "HSE06, without phonons or spin–orbit coupling, but for the values that name the coupling", "program": "dft", "known_error": "In our tests on 150 semiconductors to which it gave 1 to 4 eV, HSE06 missed the measured gap by 0.3 eV on average, and was up to about 1 eV too narrow in ionic ones."}, "notes": ["HSE06's band edges were sought on its k-mesh, at points where the ground state's bands lie at or near their edges, and where its own levels pointed to a narrower gap. So a place that symmetry doesn't fix is usually taken from those bands, and is only rough.", "Coordinates of k are in the reciprocal axes of the conventional cell."], "values": {"band_gap_eV": 3.01, "gap_type": "indirect", "valence_top_at": "near k = (0.47, 0.48, 0.02)", "conduction_bottom_at": "zone-boundary point k = (0, 0.5, 0)", "least_direct_gap_eV": 3.17, "least_direct_gap_at": "near k = (0.5, 0.42, 0.24)", "band_gap_with_spin_orbit_eV": 3.0}, "structure": {"cell": {"a": 9.128, "b": 7.176, "c": 5.817}, "sites": [["Na", "4b", 0.2424, 0.1728, 0], ["Ge", "2a", 0, 0.7005, 0.0264], ["Si", "2a", 0, 0.3549, 0.5563], ["S", "2a", 0, 0.3899, 0.9265], ["S", "2a", 0, 0.6383, 0.4291], ["S", "4b", 0.1951, 0.2099, 0.4797]], "relaxed_in": "r²SCAN", "starting_structure": "a calculated one from the Alexandria database"}, "ground_state": {"method": "r²SCAN", "program": "dft", "energy_above_hull_meV_per_atom": 64, "band_gap_eV": 2.5, "magnetic_order": "none"}, "notes_on_the_results": {"notes": ["The gap with spin–orbit coupling is HSE06's, less the 0.01 eV that the coupling takes from the gap in r²SCAN on this structure."]}, "run_times": {"this_property": ["HSE06 single point with band energies (16 atoms, 36 k-points, bands at 10 k-points): 55 s on 16 vCPUs (Intel Xeon).", "r²SCAN+SOC single point with band energies (16 atoms, 24 k-points, with a search for the band edges over many further k-points): 1.8 min on 16 vCPUs (Intel Xeon).", "Together these used 44 vCPU-minutes.", "Of these, the runs added for a study of the band edges with spin–orbit coupling (methods run: r²SCAN+SOC) used 29 vCPU-minutes.", "A calculation may also rest on runs that weren't added for it."]}}